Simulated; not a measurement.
{"material": "amorphous Zr₀.₉Y₀.₁O₁.₉₅ on Si", "family": "amorphous insulators on silicon, germanium and other cubic channels", "design": {"channel": "Si", "host": "Zr", "guest": "Y", "share": 0.1, "nitrogen": 0}, "what": "one periodic stack of amorphous Zr₀.₉Y₀.₁O₁.₉₅ and Si(001), with two interfaces", "formula": "Y4Zr34O90Si88", "method": "A stack is periodic, with two abrupt interfaces on Si(001), and has no native oxide, interlayer, hydrogen or fixed charge. The insulator has just enough extra anions to take the electrons of the faces' cut bonds. The insulator was melted and quenched between the faces by the learned potential PET-MAD, with every mass set to 25 u, under restraints that keep the channel whole, its back bonds free of anions, the anions apart and the film unpolarised. Then r²SCAN relaxed it for up to about eight steps at one k-point, with the channel's inner planes held, and lined up the two sides by the potentials at their atoms. The insulator's edges are medians over 6 cells of the glass alone, which PET-MAD quenched and r²SCAN relaxed. They are from PBE0 with 1/ε∞ of exact exchange, in one snapshot of PET-MAD's zero-point and 300 K vibrations. The channel's edges are HSE06's at r²SCAN's lattice, with the valence edge raised as spin–orbit coupling raises r²SCAN's. The code is our DFT code, but for the channel's lattice and spin–orbit shift and the glass's ε∞, which are VASP's.", "check_against_measurements": {"summary": "This method failed its check, against internal photoemission from one group on 12 channels and photoemission from seven groups on silicon. Between channels, a change in the insulator's conduction edge over the channel's valence edge was 0.68 eV off (root mean square), where 0.5 was allowed and predicting no change gives 0.70. A change of insulator was 0.69 eV off for electrons, against 0.64, and 0.87 for holes, against 0.92. Without silica, both were about twice as far off as predicting no change. Against internal photoemission, the conduction edges of insulators other than silica lay 0.5 eV too low on silicon, on average, and 0.5 eV too high on germanium. Barriers for holes were 0.7 eV too high on average, and Al₂O₃'s and HfO₂'s on silicon 0.9 to 2.3 eV too high. Nine of the alloy channels weren't compared, SiGe among them. The channel's gap, which the barrier for electrons subtracts, is unchecked, as are the density, the permittivity and the bonds.", "properties": {}}, "caveats": ["The potential feels no long-range field, and it sets where the ions near the interface end up, and so the interface's dipole. Melting eight pairs again in r²SCAN moved their mean barriers by up to 0.7 eV, and the standard errors leave that out.", "A stack has a gap if r²SCAN gives it over 0.3 eV at its one k-point. The others are averaged in, and the mean is unsound if they are the majority.", "By our own rule, a cell is partly crystallised if its cations' strongest Bragg peak is over half a perfect crystal's. Glassy ones have 0.15 to 0.4 of it, and some lie between.", "The hybrid's gaps of these glasses can miss those of real films by about 2 eV either way. Silica's is 9.9 eV against a measured 8.9 (Afanas'ev and Stesmans, 2000)."], "why_null": "On silicon, melts by this potential put the conduction edges of Al₂O₃, AlN and ZrO₂ 0.9 to 1.7 eV below those from internal photoemission, so such melts' barriers are left null where the cations are mostly Al or mostly Zr.", "against_photoemission": "This very pair wasn't compared. In the check's ZrO₂ on Si, the insulator's conduction edge over the channel's valence edge is 0.57 eV below the median of 3 series of measurements (whose values span 1.0 eV), and the barrier for holes is 0.30 eV above the median of 3 series of measurements (whose values span 0.6 eV). This design may miss by another amount.", "this_stack": {"electron_barrier_ev": null, "hole_barrier_ev": null, "r2scan_gap_at_one_k_point_ev": 1.257}, "mean_of_all_stacks": {"electron_barrier_ev": null, "hole_barrier_ev": null, "percent_with_a_gap": 100.0}, "partly_crystallised": false, "strongest_bragg_peak_of_the_cations": 0.376, "mean_atom_of_the_channel_faces": {"bonds_to_insulator_anions": 2.0, "bonds_to_insulator_cations": 0.0, "bonds_along_the_face": 0.0, "share_with_under_four_bonds": 0.0}, "largest_force_left_ev_angstrom": 0.2, "quench_ps": 13.8, "structure_from_learned_potential": {"lattice_angstrom": [[10.88, 0.0, 0.0], [0.0, 10.88, 0.0], [0.0, 0.0, 30.569]], "sites_fractional": [["Si", 0.9888, 0.9972, 0.4389], ["Si", 0.2801, 0.2773, 0.4486], ["Si", 0.0334, 0.5078, 0.4437], ["Si", 0.2325, 0.7202, 0.4455], ["Si", 0.5284, 0.0206, 0.4493], ["Si", 0.7418, 0.217, 0.4404], ["Si", 0.485, 0.4843, 0.4414], ["Si", 0.7848, 0.7883, 0.4542], ["Si", 0.1369, 0.3706, 0.3991], ["Si", 0.3821, 0.1264, 0.4049], ["Si", 0.1332, 0.8742, 0.4024], ["Si", 0.3721, 0.6207, 0.3982], ["Si", 0.631, 0.3717, 0.4015], ["Si", 0.8737, 0.119, 0.3924], ["Si", 0.631, 0.8737, 0.4052], ["Si", 0.8769, 0.626, 0.4078], ["Si", 0.0027, 0.2527, 0.3549], ["Si", 0.2554, 0.0024, 0.3582], ["Si", 0.0002, 0.7497, 0.3585], ["Si", 0.2506, 0.4991, 0.3535], ["Si", 0.5017, 0.2498, 0.3569], ["Si", 0.7435, 0.9924, 0.3539], ["Si", 0.5021, 0.7522, 0.3581], ["Si", 0.754, 0.5037, 0.3588], ["Si", 0.125, 0.125, 0.3114], ["Si", 0.375, 0.375, 0.3114], ["Si", 0.125, 0.625, 0.3114], ["Si", 0.375, 0.875, 0.3114], ["Si", 0.625, 0.125, 0.3114], ["Si", 0.875, 0.375, 0.3114], ["Si", 0.625, 0.625, 0.3114], ["Si", 0.875, 0.875, 0.3114], ["Si", 0.0, 0.0, 0.2669], ["Si", 0.25, 0.25, 0.2669], ["Si", 0.0, 0.5, 0.2669], ["Si", 0.25, 0.75, 0.2669], ["Si", 0.5, 0.0, 0.2669], ["Si", 0.75, 0.25, 0.2669], ["Si", 0.5, 0.5, 0.2669], ["Si", 0.75, 0.75, 0.2669], ["Si", 0.125, 0.375, 0.2224], ["Si", 0.375, 0.125, 0.2224], ["Si", 0.125, 0.875, 0.2224], ["Si", 0.375, 0.625, 0.2224], ["Si", 0.625, 0.375, 0.2224], ["Si", 0.875, 0.125, 0.2224], ["Si", 0.625, 0.875, 0.2224], ["Si", 0.875, 0.625, 0.2224], ["Si", 0.0, 0.25, 0.178], ["Si", 0.25, 0.0, 0.178], ["Si", 0.0, 0.75, 0.178], ["Si", 0.25, 0.5, 0.178], ["Si", 0.5, 0.25, 0.178], ["Si", 0.75, 0.0, 0.178], ["Si", 0.5, 0.75, 0.178], ["Si", 0.75, 0.5, 0.178], ["Si", 0.125, 0.125, 0.1335], ["Si", 0.375, 0.375, 0.1335], ["Si", 0.125, 0.625, 0.1335], ["Si", 0.375, 0.875, 0.1335], ["Si", 0.625, 0.125, 0.1335], ["Si", 0.875, 0.375, 0.1335], ["Si", 0.625, 0.625, 0.1335], ["Si", 0.875, 0.875, 0.1335], ["Si", 0.9971, 0.0018, 0.0879], ["Si", 0.2535, 0.2499, 0.0883], ["Si", 0.9971, 0.499, 0.0892], ["Si", 0.2517, 0.7518, 0.0871], ["Si", 0.4966, 0.0006, 0.0881], ["Si", 0.7459, 0.2575, 0.0875], ["Si", 0.496, 0.5014, 0.0874], ["Si", 0.7506, 0.7504, 0.0888], ["Si", 0.1304, 0.3806, 0.0457], ["Si", 0.3765, 0.1277, 0.041], ["Si", 0.1214, 0.8752, 0.0428], ["Si", 0.3779, 0.6278, 0.0404], ["Si", 0.6188, 0.3811, 0.0407], ["Si", 0.8695, 0.1294, 0.0437], ["Si", 0.6261, 0.8776, 0.0449], ["Si", 0.8671, 0.617, 0.044], ["Si", 0.0225, 0.2356, 0.0049], ["Si", 0.2338, 0.0149, 0.998], ["Si", 0.0036, 0.7315, 0.0022], ["Si", 0.2194, 0.5323, 0.9987], ["Si", 0.5141, 0.2413, 0.9944], ["Si", 0.7196, 0.0291, 0.9996], ["Si", 0.5288, 0.7342, 0.9979], ["Si", 0.7268, 0.5179, 0.9931], ["Zr", 0.9089, 0.3916, 0.7892], ["Zr", 0.2083, 0.8805, 0.8209], ["O", 0.4441, 0.209, 0.6037], ["O", 0.5215, 0.8766, 0.6341], ["O", 0.202, 0.5459, 0.7251], ["O", 0.2408, 0.394, 0.6443], ["O", 0.9333, 0.569, 0.6803], ["O", 0.7519, 0.7796, 0.5058], ["O", 0.4714, 0.8099, 0.9573], ["O", 0.8255, 0.2412, 0.4842], ["Zr", 0.8393, 0.3734, 0.6214], ["Zr", 0.4557, 0.9238, 0.9053], ["O", 0.2699, 0.2501, 0.7276], ["Zr", 0.4286, 0.2673, 0.8827], ["O", 0.5655, 0.7186, 0.5614], ["O", 0.7612, 0.4793, 0.7619], ["Zr", 0.1937, 0.4474, 0.8896], ["O", 0.2437, 0.4871, 0.9492], ["O", 0.6118, 0.3516, 0.5388], ["O", 0.7757, 0.0465, 0.8205], ["O", 0.4825, 0.0982, 0.8957], ["Y", 0.4074, 0.6919, 0.7294], ["O", 0.5525, 0.2194, 0.757], ["O", 0.7846, 0.2511, 0.7615], ["O", 0.7634, 0.0833, 0.6822], ["O", 0.1673, 0.5153, 0.554], ["O", 0.033, 0.0651, 0.6984], ["Zr", 0.4202, 0.8201, 0.535], ["O", 0.1178, 0.1192, 0.9876], ["O", 0.6197, 0.1352, 0.9853], ["O", 0.3086, 0.7635, 0.4878], ["Zr", 0.5971, 0.7025, 0.636], ["O", 0.0244, 0.9141, 0.7931], ["O", 0.408, 0.6716, 0.6538], ["O", 0.784, 0.7901, 0.788], ["O", 0.3674, 0.4582, 0.8679], ["O", 0.5482, 0.0368, 0.8081], ["Zr", 0.9913, 0.5688, 0.5441], ["O", 0.566, 0.3334, 0.8431], ["O", 0.6373, 0.6376, 0.9783], ["O", 0.9315, 0.7739, 0.9589], ["Zr", 0.5437, 0.3681, 0.6079], ["O", 0.4747, 0.964, 0.4942], ["O", 0.8253, 0.6752, 0.8752], ["O", 0.0113, 0.4277, 0.4891], ["O", 0.1995, 0.7742, 0.7628], ["Zr", 0.8117, 0.8671, 0.5657], ["O", 0.1212, 0.7135, 0.8414], ["O", 0.3853, 0.3815, 0.4592], ["Zr", 0.7203, 0.2026, 0.5417], ["O", 1.0, 0.288, 0.9558], ["O", 0.8918, 0.8944, 0.4566], ["O", 0.6349, 0.1263, 0.4651], ["Zr", 0.2787, 0.5534, 0.6012], ["O", 0.2648, 0.9957, 0.9454], ["O", 0.1506, 0.4142, 0.8131], ["O", 0.2265, 0.2673, 0.8993], ["O", 0.3519, 0.9564, 0.5732], ["Zr", 0.1186, 0.9003, 0.718], ["Zr", 0.1643, 0.593, 0.7875], ["Y", 0.2979, 0.1424, 0.5614], ["O", 0.9706, 0.7407, 0.5685], ["O", 0.3451, 0.6099, 0.7971], ["Y", 0.815, 0.6579, 0.7318], ["O", 0.0164, 0.196, 0.7957], ["O", 0.1206, 0.6245, 0.4615], ["O", 0.34, 0.216, 0.8238], ["Zr", 0.052, 0.0756, 0.6274], ["O", 0.9582, 0.1605, 0.8903], ["O", 0.2541, 0.0197, 0.7716], ["Zr", 0.886, 0.1927, 0.7064], ["O", 0.9319, 0.9844, 0.59], ["O", 0.7623, 0.9674, 0.9547], ["O", 0.4964, 0.8605, 0.7588], ["O", 0.0277, 0.0859, 0.4791], ["O", 0.7701, 0.347, 0.6823], ["O", 0.6932, 0.2438, 0.6082], ["O", 0.8834, 0.2773, 0.5609], ["Zr", 0.9295, 0.7423, 0.83], ["Zr", 0.9869, 0.7213, 0.6402], ["O", 0.0043, 0.3588, 0.731], ["O", 0.1182, 0.8854, 0.6428], ["Zr", 0.0214, 0.2405, 0.5138], ["Zr", 0.6212, 0.8504, 0.8133], ["Zr", 0.8007, 0.8223, 0.9156], ["O", 0.3677, 0.8652, 0.8537], ["O", 0.779, 0.4453, 0.95], ["Zr", 0.3259, 0.85, 0.6334], ["O", 0.5109, 0.4923, 0.7537], ["O", 0.8156, 0.32, 0.8438], ["Zr", 0.6377, 0.5513, 0.5373], ["O", 0.9715, 0.794, 0.703], ["O", 0.5483, 0.5623, 0.4803], ["O", 0.7777, 0.7769, 0.6215], ["O", 0.4633, 0.2981, 0.9493], ["O", 0.3005, 0.8681, 0.6977], ["O", 0.1009, 0.1668, 0.5669], ["O", 0.9133, 0.8949, 0.8726], ["Zr", 0.8833, 0.3479, 0.9062], ["O", 0.6778, 0.5105, 0.6097], ["O", 0.6353, 0.6744, 0.6976], ["O", 0.3059, 0.7324, 0.5802], ["Zr", 0.6288, 0.368, 0.7277], ["Zr", 0.0948, 0.4652, 0.6833], ["Zr", 0.4925, 0.5174, 0.8187], ["Zr", 0.6642, 0.1908, 0.8111], ["Zr", 0.343, 0.234, 0.6689], ["O", 0.2225, 0.2385, 0.4961], ["Zr", 0.1993, 0.2403, 0.7871], ["O", 0.8114, 0.5406, 0.527], ["O", 0.0076, 0.4564, 0.8847], ["O", 0.4433, 0.4942, 0.5779], ["Zr", 0.1244, 0.125, 0.916], ["O", 0.1145, 0.6366, 0.9898], ["O", 0.5756, 0.6733, 0.8235], ["Y", 0.6115, 0.0624, 0.6387], ["O", 0.1417, 0.0213, 0.8621], ["O", 0.5043, 0.3522, 0.6731], ["O", 0.6261, 0.8685, 0.8815], ["O", 0.9648, 0.5879, 0.7864], ["Zr", 0.437, 0.0421, 0.7546], ["O", 0.2373, 0.1114, 0.6337], ["O", 0.9701, 0.2516, 0.647], ["O", 0.6934, 0.0237, 0.5642], ["Zr", 0.953, 0.0528, 0.8326], ["O", 0.9578, 0.5044, 0.6024], ["O", 0.1439, 0.6282, 0.6433], ["O", 0.458, 0.0902, 0.6895]]}, "structure_after_r2scan": {"lattice_angstrom": [[10.88, 0.0, 0.0], [0.0, 10.88, 0.0], [0.0, 0.0, 30.569]], "sites_fractional": [["Si", 0.9775, 0.9851, 0.4406], ["Si", 0.2769, 0.277, 0.4471], ["Si", 0.04, 0.5073, 0.4486], ["Si", 0.2372, 0.7223, 0.4487], ["Si", 0.5298, 0.0176, 0.4471], ["Si", 0.7396, 0.2175, 0.4369], ["Si", 0.4849, 0.4789, 0.4439], ["Si", 0.7833, 0.7713, 0.4515], ["Si", 0.1349, 0.373, 0.3997], ["Si", 0.3806, 0.1247, 0.4047], ["Si", 0.1312, 0.8711, 0.4047], ["Si", 0.3743, 0.62, 0.401], ["Si", 0.6274, 0.3715, 0.4007], ["Si", 0.8737, 0.1129, 0.3923], ["Si", 0.6325, 0.8687, 0.4045], ["Si", 0.8824, 0.6179, 0.408], ["Si", 0.0022, 0.2514, 0.3555], ["Si", 0.2518, 0.0002, 0.3586], ["Si", 0.001, 0.7478, 0.3588], ["Si", 0.2518, 0.5009, 0.3544], ["Si", 0.4996, 0.2484, 0.3563], ["Si", 0.7422, 0.9903, 0.3532], ["Si", 0.5005, 0.7499, 0.358], ["Si", 0.7538, 0.5021, 0.3584], ["Si", 0.125, 0.125, 0.3114], ["Si", 0.375, 0.375, 0.3114], ["Si", 0.125, 0.625, 0.3114], ["Si", 0.375, 0.875, 0.3114], ["Si", 0.625, 0.125, 0.3114], ["Si", 0.875, 0.375, 0.3114], ["Si", 0.625, 0.625, 0.3114], ["Si", 0.875, 0.875, 0.3114], ["Si", 0.0, 0.0, 0.2669], ["Si", 0.25, 0.25, 0.2669], ["Si", 0.0, 0.5, 0.2669], ["Si", 0.25, 0.75, 0.2669], ["Si", 0.5, 0.0, 0.2669], ["Si", 0.75, 0.25, 0.2669], ["Si", 0.5, 0.5, 0.2669], ["Si", 0.75, 0.75, 0.2669], ["Si", 0.125, 0.375, 0.2224], ["Si", 0.375, 0.125, 0.2224], ["Si", 0.125, 0.875, 0.2224], ["Si", 0.375, 0.625, 0.2224], ["Si", 0.625, 0.375, 0.2224], ["Si", 0.875, 0.125, 0.2224], ["Si", 0.625, 0.875, 0.2224], ["Si", 0.875, 0.625, 0.2224], ["Si", 0.0, 0.25, 0.178], ["Si", 0.25, 0.0, 0.178], ["Si", 0.0, 0.75, 0.178], ["Si", 0.25, 0.5, 0.178], ["Si", 0.5, 0.25, 0.178], ["Si", 0.75, 0.0, 0.178], ["Si", 0.5, 0.75, 0.178], ["Si", 0.75, 0.5, 0.178], ["Si", 0.125, 0.125, 0.1335], ["Si", 0.375, 0.375, 0.1335], ["Si", 0.125, 0.625, 0.1335], ["Si", 0.375, 0.875, 0.1335], ["Si", 0.625, 0.125, 0.1335], ["Si", 0.875, 0.375, 0.1335], ["Si", 0.625, 0.625, 0.1335], ["Si", 0.875, 0.875, 0.1335], ["Si", 0.9981, 0.0008, 0.0872], ["Si", 0.2523, 0.2499, 0.0886], ["Si", 0.9947, 0.5006, 0.0896], ["Si", 0.2488, 0.7559, 0.0881], ["Si", 0.4954, 0.0021, 0.0881], ["Si", 0.746, 0.2566, 0.0872], ["Si", 0.498, 0.5005, 0.0878], ["Si", 0.7506, 0.7509, 0.089], ["Si", 0.1255, 0.3793, 0.0469], ["Si", 0.3751, 0.1296, 0.0406], ["Si", 0.121, 0.8746, 0.0405], ["Si", 0.3788, 0.6341, 0.0443], ["Si", 0.6202, 0.3811, 0.0396], ["Si", 0.8685, 0.1271, 0.0431], ["Si", 0.6251, 0.8775, 0.0457], ["Si", 0.8684, 0.6208, 0.0437], ["Si", 0.0194, 0.2357, 0.0043], ["Si", 0.2334, 0.0181, 0.997], ["Si", 0.0042, 0.7287, 0.9992], ["Si", 0.2213, 0.5359, 0.0064], ["Si", 0.5151, 0.2392, 0.994], ["Si", 0.7182, 0.0247, 0.9998], ["Si", 0.5274, 0.7358, 0.9991], ["Si", 0.7292, 0.5224, 0.994], ["Zr", 0.8994, 0.4035, 0.781], ["Zr", 0.1978, 0.8856, 0.8214], ["O", 0.3803, 0.2759, 0.5925], ["O", 0.5141, 0.8714, 0.6367], ["O", 0.1543, 0.5771, 0.7175], ["O", 0.2287, 0.4156, 0.6487], ["O", 0.9067, 0.5999, 0.6705], ["O", 0.7451, 0.7346, 0.5018], ["O", 0.4693, 0.8098, 0.958], ["O", 0.8188, 0.2492, 0.4813], ["Zr", 0.8217, 0.3472, 0.615], ["Zr", 0.448, 0.9199, 0.905], ["O", 0.2821, 0.2247, 0.7242], ["Zr", 0.4228, 0.2613, 0.882], ["O", 0.5913, 0.7377, 0.5615], ["O", 0.7522, 0.4874, 0.7499], ["Zr", 0.2158, 0.4563, 0.9042], ["O", 0.2808, 0.4823, 0.9616], ["O", 0.6075, 0.3534, 0.5356], ["O", 0.7615, 0.0618, 0.8198], ["O", 0.4769, 0.0926, 0.8887], ["Y", 0.4169, 0.6778, 0.7332], ["O", 0.5386, 0.2065, 0.7448], ["O", 0.7648, 0.261, 0.7603], ["O", 0.7552, 0.0639, 0.6931], ["O", 0.1948, 0.5375, 0.5551], ["O", 0.036, 0.0709, 0.6984], ["Zr", 0.4264, 0.8304, 0.5378], ["O", 0.1166, 0.121, 0.9872], ["O", 0.617, 0.1295, 0.986], ["O", 0.3094, 0.7705, 0.492], ["Zr", 0.5606, 0.6905, 0.6341], ["O", 0.0139, 0.9203, 0.7906], ["O", 0.3816, 0.6748, 0.6628], ["O", 0.7621, 0.7998, 0.7851], ["O", 0.3735, 0.462, 0.8723], ["O", 0.5189, 0.0323, 0.7999], ["Zr", 0.0125, 0.5563, 0.5579], ["O", 0.5552, 0.3228, 0.8376], ["O", 0.6357, 0.6395, 0.9798], ["O", 0.9296, 0.7691, 0.9558], ["Zr", 0.5334, 0.3735, 0.5999], ["O", 0.4828, 0.9627, 0.4931], ["O", 0.8186, 0.677, 0.8717], ["O", 0.0248, 0.4266, 0.4945], ["O", 0.2107, 0.783, 0.763], ["Zr", 0.7786, 0.8375, 0.565], ["O", 0.1017, 0.7227, 0.8359], ["O", 0.3827, 0.3777, 0.4619], ["Zr", 0.6999, 0.1887, 0.5353], ["O", 0.9943, 0.281, 0.9542], ["O", 0.8804, 0.885, 0.4617], ["O", 0.6349, 0.1264, 0.4639], ["Zr", 0.2788, 0.5838, 0.6098], ["O", 0.2667, 0.0008, 0.9447], ["O", 0.1027, 0.4121, 0.7939], ["O", 0.2317, 0.2714, 0.9075], ["O", 0.3778, 0.9853, 0.5711], ["Zr", 0.1109, 0.911, 0.7221], ["Zr", 0.1417, 0.599, 0.7818], ["Y", 0.2782, 0.1492, 0.5552], ["O", 0.9371, 0.7243, 0.5693], ["O", 0.319, 0.5729, 0.794], ["Y", 0.7956, 0.6716, 0.7254], ["O", 0.9952, 0.1882, 0.7831], ["O", 0.1269, 0.625, 0.4638], ["O", 0.306, 0.2456, 0.8254], ["Zr", 0.0405, 0.0648, 0.6259], ["O", 0.9608, 0.1895, 0.8816], ["O", 0.2403, 0.0308, 0.7754], ["Zr", 0.8813, 0.184, 0.7081], ["O", 0.9164, 0.9404, 0.605], ["O", 0.7558, 0.9604, 0.9545], ["O", 0.4901, 0.8616, 0.7497], ["O", 0.0136, 0.0765, 0.4805], ["O", 0.7562, 0.3277, 0.6759], ["O", 0.6587, 0.2214, 0.6028], ["O", 0.8612, 0.2443, 0.5583], ["Zr", 0.9129, 0.7523, 0.8248], ["Zr", 0.9682, 0.7667, 0.6391], ["O", 0.9809, 0.361, 0.7165], ["O", 0.1241, 0.8874, 0.6463], ["Zr", 0.0042, 0.2353, 0.5113], ["Zr", 0.597, 0.8518, 0.8081], ["Zr", 0.7931, 0.8196, 0.9132], ["O", 0.3536, 0.8579, 0.8552], ["O", 0.7882, 0.4601, 0.9501], ["Zr", 0.3289, 0.9192, 0.6359], ["O", 0.4975, 0.4739, 0.7522], ["O", 0.8365, 0.3789, 0.8419], ["Zr", 0.6668, 0.5585, 0.5347], ["O", 0.9605, 0.812, 0.7049], ["O", 0.5525, 0.5537, 0.4829], ["O", 0.7488, 0.7819, 0.6261], ["O", 0.4711, 0.2901, 0.9468], ["O", 0.2958, 0.9293, 0.7011], ["O", 0.0805, 0.1526, 0.5647], ["O", 0.8952, 0.9035, 0.8695], ["Zr", 0.8966, 0.3783, 0.9031], ["O", 0.6891, 0.4931, 0.6042], ["O", 0.61, 0.6557, 0.695], ["O", 0.3203, 0.7676, 0.5883], ["Zr", 0.6229, 0.3652, 0.7211], ["Zr", 0.0578, 0.4853, 0.6744], ["Zr", 0.4768, 0.5061, 0.816], ["Zr", 0.6315, 0.179, 0.8022], ["Zr", 0.3322, 0.2523, 0.6618], ["O", 0.208, 0.2338, 0.4925], ["Zr", 0.1841, 0.2391, 0.7802], ["O", 0.8358, 0.5149, 0.5331], ["O", 0.0393, 0.4802, 0.8931], ["O", 0.4631, 0.5467, 0.5935], ["Zr", 0.1137, 0.1352, 0.9153], ["O", 0.1144, 0.6289, 0.987], ["O", 0.5422, 0.6743, 0.8091], ["Y", 0.6359, 0.0379, 0.64], ["O", 0.1247, 0.024, 0.863], ["O", 0.4965, 0.3508, 0.666], ["O", 0.6121, 0.8622, 0.8775], ["O", 0.9423, 0.6031, 0.781], ["Zr", 0.4123, 0.0396, 0.7405], ["O", 0.2331, 0.1038, 0.6292], ["O", 0.931, 0.2065, 0.6421], ["O", 0.6983, 0.0075, 0.5601], ["Zr", 0.9399, 0.063, 0.83], ["O", 0.9824, 0.4351, 0.6063], ["O", 0.1024, 0.6371, 0.6261], ["O", 0.4504, 0.088, 0.6706]]}, "definitions": "The barrier for holes is the channel's valence edge less the insulator's, and that for electrons is the insulator's conduction edge less the channel's. By our own rule, the glass's valence edge passes over one filled level for every 20 anions, which in oxides usually puts it 0.2 to 0.7 eV under the highest, and with nitrogen can put it further. Its conduction edge passes over up to as many empty levels that are spread over fewer than ten atoms.", "run_times": ["r²SCAN and HSE06 on the channel's crystal in our DFT code (8 atoms): 26 s on 16 vCPUs (Intel Xeon).", "melt, quench and vibrations of the glass with PET-MAD, 6 runs (103 atoms): 875 to 2,463 s each on 4 vCPUs (AMD EPYC, Intel Xeon).", "r²SCAN relaxation of the glass in our DFT code, 6 runs (103 atoms): 186 to 377 s each on 16 vCPUs (AMD EPYC).", "levels of the glass in our DFT code, once with HSE06 and twice with dielectric-dependent PBE0, 6 runs (103 atoms): 260 to 349 s each on 16 vCPUs (AMD EPYC, Intel Xeon).", "melt and quench of the insulator on the channel with PET-MAD, 10 runs (216 atoms): 528 to 1,448 s each on 16 vCPUs (AMD EPYC, Intel Xeon).", "r²SCAN relaxation of the stack in our DFT code, 10 runs (216 atoms): 92 to 184 s each on 16 vCPUs (AMD EPYC, Intel Xeon)."]}